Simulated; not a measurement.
{"fragment": "MoO(CH2CHCH2)", "formula": "MoC3H5O", "covered_by": "O*, 12 in the cell, or 10.7 a nm²", "face": "Mo(110)", "about": "Part of a network of reactions for the thermal atomic layer deposition of Mo on itself. The slab was cut from the crystal at rev-vdW-DF2's lattice (a = 3.149 Å), and is 6.7 Å thick, with its lowest 50% of atoms held. In rev-vdW-DF2's tests of this slab with Cl, CO and an adatom, a finer k-mesh than the energies' moved an energy of adsorption by up to 0.03 eV (1.5%), a wider cell (where the site was the same) by 0.02 eV (0.8%), and more held layers by 0.02 eV (0.9%), where the percentages are of those energies' mean size. ", "method": "Plane-wave PAW DFT in our DFT code. rev-vdW-DF2 made the structures and vibrations, from starts that learned potentials proposed, and r²SCAN+rVV10, optB88-vdW and RPBE are single points on those structures. optB88-vdW is close kin to rev-vdW-DF2, so their agreement shows little. RPBE has no dispersion, so it binds large fragments too weakly, to the slab and to each other. A star marks what is adsorbed. Energies are electronic, with no zero-point energy unless they say so. PET-MAD ran with D3 dispersion. The slab is Mo64, with its lowest 32 atoms held, in a cell of 1.12 nm² by 25 Å, with a dipole correction. Its k-mesh is 2×2 shifted for structures and 3×3 for energies, which are extrapolated from a Gaussian smearing of 0.2 eV. Each energy had a search for lower electronic states. rev-vdW-DF2's also tested for a magnet, and the other methods have spin only where it found one. In a bond or a structure the slab's atoms are marked (s) and the layer's (l), and z is from the slab's highest atom under the layer alone. Atoms count as bonded within 1.22 times the sum of their covalent radii plus 0.1 Å, and hollows of different stacking aren't told apart. Wavenumbers are with the slab held still, so by the reduced mass the stretch of a bond to one of its atoms is too low, by up to about half where that atom is much the lighter. The layer is held still too, so the stretch of a heavy atom's bond to one of its light atoms can be several times too low. The layer's copies are spectators, and whatever the equation names is added to them. Every structure has that same count, which stay whole on the slab but are arranged anew, and its energy is taken against the layer alone, as its own search arranged it, which needn't be the lowest way. What is added can squeeze the spectators into the rest of a small cell, which can cost more than on a wide face at this coverage. Only a metal atom that is added, bare or in a complex, may bond to spectators, and not if one of its ligands is their like. Any other bond to one counts as another species, and so as another step. Whether such a layer would form, or last at a process's temperature, isn't tested here.", "the_layer_alone_in_rev-vdW-DF2": {"copies_by_their_bonds": {"O to 3 Mo": 11, "O to 4 Mo": 1}}, "known_errors": ["Against 9 binding energies of H, O and small molecules on Ru, Rh and Ir, derived from measurements, the mean absolute error was 0.33 eV (29% of the mean size) in rev-vdW-DF2, 0.49 (43%) in r²SCAN+rVV10, 0.33 (29%) in optB88-vdW and 0.29 (25%) in RPBE. In rev-vdW-DF2, all of them were too strong. RPBE's error is mostly that of NH₃ and two alkanes, which it binds too weakly or not at all. In rev-vdW-DF2, 7 differences between them of over 0.2 eV (0.61 on average) were 25% off, and 100% had the right sign. So rev-vdW-DF2 missed our pass mark (0.2 eV and 25%, with differences under 50% off and 85% right in sign). Trends between faces are barely tested. No measured case had a halogen, a precursor or a large ligand, or was on Mo or a compound.", "In all 26 whole reactions that were checked against tabulated enthalpies (of metal halides, carbonyls and RuO₄), all four methods put the way from the gaseous precursor to the film too far uphill, by a mean 1.6 to 1.9 eV a molecule (47% to 57% of the mean size). Their spread doesn't show this error, and how it's shared among the steps is unknown.", "That check is of clean faces. Among spectators only two values were checked, water's binding among O on Ru and CO's barrier to burning among O on Rh (with 0.44 of a layer, against the measured 0.5), and the mean absolute error was 0.18 eV (20% of the mean size) in rev-vdW-DF2, 0.33 (37%) in r²SCAN+rVV10, 0.18 (21%) in optB88-vdW and 0.27 (30%) in RPBE. These are too few for a pass.", "A lower arrangement may exist. A fragment that is no step's reactant has seldom had such a start.", "Of 161 random states and tops on covered faces, a search twice as long from another seed found one lower by over 0.1 eV for 29 (18%), by 1.12 eV at most, and only a higher one for 25. It found one for 1 of the 2 that had none.", "In 14 random cases with no spin in the narrower cells, VASP's r²SCAN+rVV10 gave the saddles' heights over their two ends within 0.008 eV of this program's on average (1.0% of their mean size), and 0.04 eV at worst."], "search": "The learned potential PET-MAD relaxed 72 starts, and then 48 changes to the lowest. Some were set aside, as it bonded to a spectator (50 starts). Another learned potential relaxed the lowest again. DFT relaxed 5 of the proposed structures.", "reaction": "Mo(solid) + 3 CH4(g) + H2O(g) → MoO(CH2CHCH2)* + 4.5 H2(g)", "its_energy_eV": {"covered": {"rev-vdW-DF2": 2.18, "r²SCAN+rVV10": 2.35, "optB88-vdW": 2.02, "RPBE": 3.66, "range": "1.64 eV, 64% of their mean size (0.33 eV without RPBE)", "signs": "agree"}, "clean": {"rev-vdW-DF2": 0.45, "r²SCAN+rVV10": 0.51, "optB88-vdW": 0.38, "RPBE": 2.01}}, "rise_from_the_clean_face_eV": {"rev-vdW-DF2": 1.73, "r²SCAN+rVV10": 1.84, "optB88-vdW": 1.64, "RPBE": 1.65, "range": "0.20 eV, 12% of their mean size (0.20 eV without RPBE)", "signs": "agree"}, "in_rev-vdW-DF2": {"bonded": "Mo to 4 Mo; O to 3 Mo", "bonded_on_the_clean_face": "Mo to 4 Mo; C to 1 Mo; C to 3 Mo; H to 1 Mo (×2); O to 3 Mo", "bonds_to_the_slab_Å": {"Mo1–Mo(s)": [2.46, 2.71, 2.87, 3.01], "O10–Mo(s)": [2.1, 2.1, 2.52]}, "own_bonds_Å": {"Mo1–C2": 2.27, "Mo1–C5": 2.33, "C2–C5": 1.4, "Mo1–C7": 2.29, "C5–C7": 1.42, "Mo1–O10": 1.94}, "bader_charge_e": -0.39, "bader_charges_e": {"Mo1": 0.86, "C2": -0.23, "C5": -0.08, "C7": -0.23, "O10": -1.05}, "work_function_eV": {"the_layer_alone": 5.94, "with_it": 5.13}, "wavenumbers_cm-1": "57 84 116 120 139 176 315 331 372 392 408 447 566 663 727 847 898 915 986 1007 1193 1229 1368 1432 1491 2970 2976 3059 3071 3115", "to_the_nearest_spectators_Å": ["H8–O(l) 2.67", "O10–O(l) 3.05", "Mo1–O(l) 3.27"], "structure_Å": "Mo1 0.00 0.00 1.88; C2 0.29 0.87 3.95; H3 0.28 -0.12 4.43; H4 1.15 1.50 4.19; C5 -0.89 1.45 3.48; H6 -0.88 2.51 3.22; C7 -1.93 0.66 2.92; H8 -2.82 1.17 2.53; H9 -2.13 -0.35 3.30; O10 0.13 -1.85 1.30; Mo(s) 1.49 -1.30 -0.20; Mo(s) 0.79 1.32 -0.04; Mo(s) -1.29 -1.28 -0.14; Mo(s) -1.93 1.28 -0.05; Mo(s) -0.27 -3.89 -0.11; O(l) -4.30 2.87 1.10; O(l) 1.03 -4.76 1.11; O(l) 1.11 2.98 1.12"}, "run_times": ["a search for a fragment's layers with the learned potential PET-MAD (89 atoms): 1,288 s on 16 vCPUs (AMD EPYC).", "anneals by molecular dynamics, and relaxations with a learned potential, and not DFT (76 atoms): 125 s on one shared H100.", "relaxations with a learned potential, and not DFT, 2 runs (76 to 86 atoms): 2 s each on one shared H100.", "rev-vdW-DF2 relaxation of a slab in our DFT code, 10 runs (76 to 86 atoms): 40 to 592 s each on 16 vCPUs (AMD EPYC, Intel Xeon).", "rev-vdW-DF2 single point on a slab in our DFT code, with a search for lower electronic states, 4 runs (76 to 86 atoms): 20 to 866 s each on 16 vCPUs (AMD EPYC, Intel Xeon).", "a search for a fragment's poses with the learned potential PET-MAD (74 atoms): 667 s on 16 vCPUs (AMD EPYC).", "a search for a fragment's poses among spectators with the learned potential PET-MAD (86 atoms): 584 s on 16 vCPUs (Intel Xeon).", "r²SCAN+rVV10 single point on a slab in our DFT code, with a search for lower electronic states, 2 runs (76 to 86 atoms): 150 to 956 s each on 16 vCPUs (AMD EPYC, Intel Xeon).", "optB88-vdW single point on a slab in our DFT code, with a search for lower electronic states, 2 runs (76 to 86 atoms): 68 to 98 s each on 16 vCPUs (AMD EPYC).", "RPBE single point on a slab in our DFT code, with a search for lower electronic states, 2 runs (76 to 86 atoms): 35 to 54 s each on 16 vCPUs (AMD EPYC).", "rev-vdW-DF2 force constants of an adsorbate by finite differences in our DFT code, 2 runs (86 atoms): 507 to 1,223 s each on 16 vCPUs (AMD EPYC, Intel Xeon)."]}